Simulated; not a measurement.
{"formula": "Ca2InRh3O8", "space_group": "R3m", "property": "spin–orbit splittings at the band edges", "method": {"name": "r²SCAN with spin–orbit coupling", "program": "dft", "known_error": "In our tests on 11 semiconductors with no atom heavier than tellurium, r²SCAN's split-off energies were typically 5% under the measured ones (in Carrier and Wei, arXiv:cond-mat/0403409), while its gaps are usually too narrow, and its spin splittings have had only one test against measurement (Sakano et al., arXiv:1205.3005)."}, "notes": ["The bands, and so the gap, were made self-consistent with spin–orbit coupling, with no atom moved.", "Coordinates of k are in the reciprocal axes of the conventional cell.", "The remaining notes are on the crystal's structure and ground state.", "The gap of an oxide of Zn, Cd, In or tetravalent Sn in r²SCAN is often half the real one."], "caution": "Some of these results are doubtful; see the notes after them.", "values": {"r²SCAN_gap_without_the_coupling_eV": 0.66, "r²SCAN_gap_with_the_coupling_eV": 0.67, "valence_top_at": "near k = (0.01, 0.51, 0.87)", "conduction_bottom_at": "zone-boundary point k = (0, 0.5, 1)", "valence_spin_splitting_meV": 11, "valence_spin_splitting_coefficient_α_eV_Å": 0.12, "conduction_spin_splitting_meV": 0, "conduction_spin_splitting_coefficient_α_eV_Å": 0.13}, "structure": {"cell": {"a": 6.359, "c": 15.287}, "sites": [["Ca", "3a", 0, 0, 0], ["Ca", "3a", 0, 0, 0.3796], ["In", "3a", 0, 0, 0.6161], ["Rh", "9b", 0.1694, 0.8306, 0.833], ["O", "3a", 0, 0, 0.2308], ["O", "3a", 0, 0, 0.7627], ["O", "9b", 0.1519, 0.8481, 0.1], ["O", "9b", 0.1764, 0.8236, 0.571]], "relaxed_in": "r²SCAN", "starting_structure": "a calculated one from the Alexandria database"}, "ground_state": {"method": "r²SCAN", "program": "dft", "energy_above_hull_meV_per_atom": 114, "magnetic_order": "none"}, "notes_on_the_results": {"notes": ["r²SCAN's gap with the coupling, 0.67 eV, is well under HSE06's with spin–orbit coupling, 2.08, which can make the spin splittings many times too large.", "Without the coupling, neither edge is a threefold level that lies clear of the other bands, so no split-off energy is given.", "Spins at the valence edge: the band's two branches lie 11 meV apart. The edge lies 0.058 Å⁻¹ from the zone-boundary point k = (0, 0.5, 1), where time reversal makes them meet, and 2.2 meV higher than the band there. Near that point they part by 2αk, with a linear coefficient α of 0.12 eV Å roughly along [1 3 −1] and next to nothing across it. The spins keep mostly to one axis, along [1 0 0]. Their component along it makes up 96% of their squared length, with each direction of k weighted by its splitting squared. The points that are equivalent to it, or nearly, have other axes, and over them all the share is 50%. Rashba's pattern makes up 31% of the spins' squared length, with the same weights.", "Spins at the conduction edge: the band's two branches lie within 1 meV of each other. Near the zone-boundary point k = (0, 0.5, 1) they part by 2αk, with a linear coefficient α of 0.13 eV Å roughly along [1 2 0] and next to nothing across it. The spins keep mostly to one axis, along [1 0 0]. Their component along it makes up 92% of their squared length, with each direction of k weighted by its splitting squared. The points that are equivalent to it, or nearly, have other axes, and over them all the share is 50%. Rashba's pattern makes up 76% of the spins' squared length, with the same weights."]}, "run_times": {"this_property": ["r²SCAN+SOC single point with band energies (14 atoms, 108 k-points, with a search for the band edges over many further k-points): 27 s on 16 vCPUs (AMD EPYC)."]}}